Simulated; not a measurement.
{"formula": "Cu2SnS3", "space_group": "Cc", "property": "relaxed structure and ground state", "method": {"name": "PBE", "program": "VASP 6.6.1", "in_general": "The crystal is relaxed with density functional theory in VASP, a plane-wave PAW code, using PBE, a GGA functional, with spin. DFT starts from a learned potential's guess (PET-MAD or PET-OMat) where that lies near the starting structure, and from the starting structure too where the guess goes far. A few collinear magnetic orders are tried wherever a moment survives, and the relaxation keeps the starting symmetry unless such an order lowers it. All this is at 0 K, for perfectly ordered crystals, without zero-point energy, spin–orbit coupling, a Hubbard U or long-range dispersion forces. VASP gives the energies, forces and stresses, and our own optimiser moves the atoms and the cell, with the stress corrected for the finite cutoff."}, "structure": {"cell": {"a": 6.711, "b": 11.621, "c": 6.739, "beta": 109.68}, "sites": [["Cu", "4a", 0, 0.0814, 0], ["Cu", "4a", 0.011, 0.2472, 0.4992], ["Sn", "4a", 0.0209, 0.4075, 0.0165], ["S", "4a", 0.3705, 0.0918, 0.1156], ["S", "4a", 0.3763, 0.2613, 0.6358], ["S", "4a", 0.4078, 0.4155, 0.1359]], "relaxed_in": "PBE", "starting_structure": "a measured one from the Crystallography Open Database", "before_relaxation": {"space_group": "Cc", "cell": {"a": 6.656, "b": 11.525, "c": 6.658, "beta": 109.51}, "sites": [["Cu", "4a", 0, 0.0832, 0], ["Cu", "4a", 0.0045, 0.2475, 0.4996], ["Sn", "4a", 0.007, 0.4147, 0.0023], ["S", "4a", 0.3563, 0.0905, 0.0967], ["S", "4a", 0.3751, 0.2679, 0.6327], ["S", "4a", 0.4043, 0.4104, 0.1094]]}}, "values": {"volume_Å3_per_atom": 20.62, "density_g_per_cm3": 4.59, "formation_energy_eV_per_atom": -0.333, "band_gap_eV": 0.0, "magnetic_order": "none"}, "measured": ["Measured at an unlisted temperature: a = 6.656 Å, b = 11.525 Å, c = 6.658 Å and β = 109.51° (Kumar et al., Journal of Materials Chemistry A, 2021; COD 7246217). The relaxed volume is 2.8% larger. In the measured cell, the relaxed fractional coordinates put every atom within 0.13 Å of its measured place."], "notes_on_the_results": {"notes": ["Relaxed Cu₂SnS₃: space group Cc, 12 atoms in the primitive cell, 20.62 Å³ per atom, 4.59 g/cm³", "Neighbours: Cu1 has 4 S (1 at 2.31, 2 at 2.32 and 1 at 2.35 Å) [CuS₄ tetrahedron, angles 103 to 115°]. Cu2 has 4 S (2 at 2.31, 1 at 2.32 and 1 at 2.35 Å) [CuS₄ tetrahedron, angles 108 to 114°]. Sn has 4 S (1 at 2.44, 1 at 2.45 and 2 at 2.55 Å) [SnS₄ tetrahedron, angles 103 to 115°]. S1 has 2 Cu at 2.35 Å and 2 Sn at 2.55 Å. S2 has 3 Cu (1 at 2.31 and 2 at 2.32 Å) and 1 Sn at 2.44 Å. S3 has 3 Cu (2 at 2.31 and 1 at 2.32 Å) and 1 Sn at 2.45 Å. The shortest Cu–Sn distance is 3.73 Å, Cu–Cu 3.82 Å and Sn–Sn 4.00 Å.", "Formation energy: −0.333 eV per atom, from fcc Cu (space group Fm-3m), grey Sn (space group Fd-3m) and orthorhombic S₈ (space group Fddd).", "Magnetism: no moments. No lower state came from starting with parallel spins.", "Band gap (PBE): none, or under 0.05 eV, as the valence and conduction bands touch or nearly do. They are at most 0.03 eV apart, and the search goes no further. The density of states at the Fermi level, averaged over about 0.1 eV, is 0.03 per eV per atom."]}, "run_times": {"this_calculation": ["VASP, PBE single point, 5 runs (12 atoms): from 39 s (96 k-points, light settings) to 2.6 min (96 k-points, spin-polarised, light settings) on 16 vCPUs (AMD EPYC), summing to 7.6 min.", "The learned potential PET-OMat, finite-difference Hessian to precondition DFT's relaxation (12 atoms): 12 s on 4 vCPUs (AMD EPYC).", "VASP, PBE relaxation (12 atoms, 84 k-points, 3 steps): 2.9 min on 16 vCPUs (AMD EPYC).", "VASP, PBE single point with band energies (12 atoms, 192 k-points, bands at 619 k-points): 12 min on 16 vCPUs (AMD EPYC).", "Together these used 6.0 vCPU-hours."]}}